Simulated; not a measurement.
{"formula": "BaCo6Ga12", "space_group": "R-3m", "property": "altermagnetism and spin splitting", "method": {"name": "r²SCAN", "program": "dft", "known_error": "Its classing of a given order agreed with a second analysis for all 137 antiferromagnets in our tests, so it is as sure as the calculated order and structure."}, "notes": ["The remaining notes are on the crystal's structure and ground state.", "r²SCAN puts the magnetic metals Cr, Fe and Co too low in energy beside many of their compounds, so one that has been made can seem unstable, most of all where that element is among its competing phases.", "r²SCAN can give a metal moments that are too large, or that the real one lacks, and can choose the wrong order."], "values": {"is_altermagnet": false, "largest_spin_moment_within_a_sphere_μB": 0.79}, "structure": {"cell": {"a": 10.96, "c": 8.472}, "sites": [["Ba", "3a", 0, 0, 0], ["Co", "18h", 0.1383, 0.8617, 0.5924], ["Ga", "18g", 0.381, 0, 0.5], ["Ga", "18h", 0.0912, 0.9088, 0.3334]], "relaxed_in": "r²SCAN", "starting_structure": "a guess, made by putting other elements into a known structure and scaling its cell"}, "ground_state": {"method": "r²SCAN", "program": "dft", "energy_above_hull_meV_per_atom": 92, "magnetic_order": "antiferromagnetic"}, "notes_on_the_results": {"notes": ["In the calculated order, spins are parallel out to 3.06 Å, and opposed in all of the Co–Co pairs at 3.91 Å and in none at 4.22 Å. The real crystal's pattern can be another.", "It isn't an altermagnet, since a translation takes one spin's atoms to the other's, which makes the two spins' bands the same at every k-point. None of the orders that were searched is one."]}}